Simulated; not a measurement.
{"formula": "Sb4Te3", "space_group": "R-3m", "property": "lattice thermal conductivity", "of": {"temperature_K": 600}, "method": {"name": "the phonons' Boltzmann equation with three-phonon, four-phonon and isotope scattering but none by electrons, and wave-like tunnelling between branches, on forces from r²SCAN+rVV10", "program": "The DFT code, phono3py 4.13 and FourPhonon 1.3, with our own scripts for the force constants", "known_error": "Our test against measurement left out runs that failed such a check."}, "notes": ["The supercells' electrons are smeared by 0.2 eV, which weakens any anomaly that comes from the Fermi surface.", "Wavevectors q are in the reciprocal axes of the conventional cell.", "The values leave out spin–orbit coupling."], "caution": "Some of these results are doubtful; see the notes after them.", "values": {"conductivity_W_per_m_K": null}, "structure": {"cell": {"a": 4.302, "c": 84.315}, "sites": [["Sb", "6c", 0, 0, 0.0319], ["Sb", "6c", 0, 0, 0.2507], ["Sb", "6c", 0, 0, 0.3195], ["Sb", "6c", 0, 0, 0.4626], ["Te", "6c", 0, 0, 0.1058], ["Te", "6c", 0, 0, 0.1841], ["Te", "6c", 0, 0, 0.3958]], "relaxed_in": "r²SCAN+rVV10", "starting_structure": "a measured one from the Crystallography Open Database"}, "ground_state": {"method": "r²SCAN+rVV10", "program": "dft", "energy_above_hull_meV_per_atom": 2, "magnetic_order": "none"}, "notes_on_the_results": {"notes": ["The conductivity isn't settled, since much of the heat would pass by tunnelling between modes, which this method overestimates in a crystal of weakly bound layers, chains or molecules.", "The solution itself came to 0.79 W/(m K), as a mean over directions. That and the figures below may be far off, and count as no values. The force constants were fitted to the forces in 86 randomly displaced supercells, without the long-range forces of Born charges, which need a gap.", "By direction, the solution came to 1.02 W/(m K) in the plane of a and b, and 0.33 along c. The lowest isn't settled, since much of it is tunnelling between modes, which this method overestimates across weakly bound layers or chains.", "In r²SCAN+rVV10 the crystal has no gap, or one of under 0.1 eV. Heat that electrons carry, which is most of a good metal's, is left out, and so is their scattering of phonons. In our test, InAs, InSb and black phosphorus, whose calculated gaps are under 0.1 eV, came within 13% of their measured conductivities. Cu, TiC and θ-TaN came within 15% of the lattice's part in published calculations that have that scattering, but W was 4 times as high. Al was about 2 to 3.5 times as high as published even without it. TiN, HfN, TaC and NbC, which were checked for their high values, were 4 to 9 times as high as published lattice parts.", "The heat capacity is 1.28 MJ/(m³ K). In displacements as large as classical thermal motion's, the cubic forces are 29% of the harmonic ones. The strongest bonds set that figure, which says little of a loosely held atom. Over all the modes, most of which carry little heat, the phonons' widths are on average 6.1% of their frequencies. Four-phonon collisions make 19% of the scattering of those that carry the heat.", "Half of the heat is carried by phonons below 38 cm⁻¹, and nine tenths below 109, in a spectrum that reaches 174. Half is carried by free paths of over 4.7 nm, in modes that hold 4.2% of the heat capacity. Half is carried by phonons that are faster than 1.3 km/s, and half by those that live longer than 3.8 ps. These medians follow whichever modes still carry the heat, so more scattering can raise them.", "By frequency, in steps of 20 cm⁻¹ from zero, the shares of the heat are 21, 32, 22, 11, 2, 4 and 3%, with 4% above 140. By branch, counted from the lowest at each wavevector, the first 6 carry 12, 13, 9, 7, 5 and 7%, and the other 36 together 47%.", "These are the 8 modes with the largest shares of the heat on this mesh of 729 wavevectors, each with its number of equivalent wavevectors, its frequency, speed and lifetime, and their joint share: branch 3 at q = (0, 0, 1/3), ×2, 3 cm⁻¹, 2.3 km/s, 420 ps, 1.5%; branch 2 at q = (0, 1/9, 1/3), ×6, 17 cm⁻¹, 2.0 km/s, 11 ps, 1.4%; branch 2 at q = (0, 1/9, 2/3), ×6, 16 cm⁻¹, 1.9 km/s, 12 ps, 1.3%; branch 2 at q = (1/9, 0, 0), ×6, 18 cm⁻¹, 2.0 km/s, 9.4 ps, 1.2%; branch 2 at q = (0, 1/9, 1), ×6, 15 cm⁻¹, 1.7 km/s, 14 ps, 1.1%; branch 7 at q = (1/9, 0, 2/3), ×6, 31 cm⁻¹, 2.3 km/s, 6.0 ps, 1.0%; branch 4 at q = (1/9, 0, 1/3), ×6, 19 cm⁻¹, 1.9 km/s, 8.0 ps, 1.0%; branch 1 at q = (0, 1/9, 2/3), ×6, 15 cm⁻¹, 1.7 km/s, 9.9 ps, 0.9%. The modes nearest Γ also stand for the longer waves that the mesh misses, so their shares, and those of the lowest frequencies, depend on the mesh. The four-phonon rates are sampled at random, so the lifetime and share of a mode that is scattered mostly that way can be far off.", "It would be 23% higher without four-phonon scattering, the same with one isotope of each element, and 3% lower by relaxation times, which treat every collision as resisting the flow. Tunnelling between modes gives 29% of it, or 0.23 W/(m K), which is left out of the shares of the heat above. Tunnelling isn't calculated again for any figure in grains, with one isotope or without four-phonon scattering. Our own correction for the longest sound waves, which phono3py's mesh samples poorly, has taken 8% off the conductivity. In grains of 100 nm, whose walls scatter every phonon, it is 0.75 W/(m K), or 95% as much.", "At 600 K its phonons are strongly damped. Heat then also shifts their frequencies, which is left out, and can change the value by a third or more.", "A separate calculation of its harmonic spectrum, by frozen waves, found no imaginary mode at its own wavevectors.", "The remaining notes are on the crystal's structure and ground state.", "The ground state's bands, in r²SCAN+rVV10, touch or overlap only slightly, and that functional can close a real gap."]}, "run_times": {"this_property": ["Drawing of randomly displaced supercells: 1 s on 4 vCPUs (AMD EPYC).", "r²SCAN+rVV10 single point, 90 runs: from 20 s (42 atoms, 18 k-points) to 90 s (70 atoms, 32 k-points) on 16 vCPUs (AMD EPYC), summing to 68 min.", "phono3py and FourPhonon, phonon Boltzmann transport with three-phonon scattering and randomly sampled four-phonon processes, after a fit of force constants to given forces (14 atoms, 729 three-phonon q-points): 7.6 min on 16 vCPUs (AMD EPYC).", "Together these used 20 vCPU-hours."]}}